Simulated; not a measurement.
{"formula": "C7H3NO4Pb", "space_group": "P2_1/c", "property": "electric field gradients and quadrupole couplings", "method": {"name": "r²SCAN+rVV10", "program": "dft", "known_error": "In our tests on 74 crystals, 83 quadrupole couplings of various elements lay typically 10% from the measured ones, and within 25% four times in five, though small ones can be far off."}, "notes": ["The gradients are for atoms at rest. Vzz is the tensor's principal value of largest size. A coupling is the size of eQVzz/h, for the isotope's tabulated quadrupole moment Q (Stone, IAEA, INDC(NDS)-0833, 2021). A site's number counts its element's sites in the structure's order.", "Spin–orbit coupling is left out, which can move the gradients at and beside Pb. In our tests it moved some heavy elements' by next to nothing, and Bi's in Bi₂Se₃ by over half.", "We haven't compared a gradient at Pb with measurement, so the known error doesn't cover it.", "Our tests had no ²H, and no ¹⁴N in a molecule. Where water or a CH₃, NH₃ or NH₄ group turns, a measured coupling is an average, and can be far smaller.", "The remaining notes are on the crystal's structure and ground state.", "The gap in r²SCAN+rVV10 is typically 20 to 30% too narrow, by our tests."], "caution": "Some of these results are doubtful; see the notes after them.", "structure": {"cell": {"a": 9.622, "b": 5.543, "c": 14.976, "beta": 115.32}, "sites": [["Pb", "4e", 0.0026, 0.2465, 0.1159], ["C", "4e", 0.1961, 0.2452, 0.4638], ["C", "4e", 0.2135, 0.5934, 0.7604], ["C", "4e", 0.2863, 0.1281, 0.9164], ["C", "4e", 0.2979, 0.6942, 0.3223], ["C", "4e", 0.42, 0.2256, 0.9176], ["C", "4e", 0.436, 0.6134, 0.3243], ["C", "4e", 0.4987, 0.0996, 0.8739], ["O", "4e", 0.0771, 0.1454, 0.9603], ["O", "4e", 0.0907, 0.5259, 0.7657], ["O", "4e", 0.2394, 0.0422, 0.5007], ["O", "4e", 0.2635, 0.4987, 0.7045], ["N", "4e", 0.2287, 0.5793, 0.3707], ["H", "4e", 0.3938, 0.667, 0.6231], ["H", "4e", 0.4616, 0.1027, 0.4524], ["H", "4e", 0.492, 0.7142, 0.2871]], "relaxed_in": "r²SCAN+rVV10", "starting_structure": "a measured one from the Crystallography Open Database"}, "values": {"sites": {"Pb": {"Vzz_1e21_V_per_m2": -22.3, "asymmetry": 0.46}, "C1": {"Vzz_1e21_V_per_m2": 3.55, "asymmetry": 0.32}, "C2": {"Vzz_1e21_V_per_m2": 3.57, "asymmetry": 0.28}, "C3": {"Vzz_1e21_V_per_m2": 2.55, "asymmetry": 0.75}, "C4": {"Vzz_1e21_V_per_m2": 2.44, "asymmetry": 0.81}, "C5": {"Vzz_1e21_V_per_m2": 3.48, "asymmetry": 0.12}, "C6": {"Vzz_1e21_V_per_m2": 3.68, "asymmetry": 0.15}, "C7": {"Vzz_1e21_V_per_m2": 4.2, "asymmetry": 0.11}, "O1": {"Vzz_1e21_V_per_m2": -9.86, "asymmetry": 0.95, "isotope": "17O", "quadrupole_coupling_size_MHz": 6.1, "highest_NQR_line_MHz": 1.63}, "O2": {"Vzz_1e21_V_per_m2": 9.42, "asymmetry": 0.98, "isotope": "17O", "quadrupole_coupling_size_MHz": 5.83, "highest_NQR_line_MHz": 1.55}, "O3": {"Vzz_1e21_V_per_m2": -14.1, "asymmetry": 0.27, "isotope": "17O", "quadrupole_coupling_size_MHz": 8.71, "highest_NQR_line_MHz": 2.58}, "O4": {"Vzz_1e21_V_per_m2": -12.1, "asymmetry": 0.41, "isotope": "17O", "quadrupole_coupling_size_MHz": 7.51, "highest_NQR_line_MHz": 2.18}, "N": {"Vzz_1e21_V_per_m2": -7.69, "asymmetry": 0.24, "Vzz_axis": "at 59° to its shortest bond (to C)", "isotope": "14N", "quadrupole_coupling_size_MHz": 3.8, "highest_NQR_line_MHz": 3.08}, "H1": {"Vzz_1e21_V_per_m2": 2.77, "asymmetry": 0.01, "isotope": "2H", "quadrupole_coupling_size_MHz": 0.192, "highest_NQR_line_MHz": 0.144}, "H2": {"Vzz_1e21_V_per_m2": 3.03, "asymmetry": 0.01, "isotope": "2H", "quadrupole_coupling_size_MHz": 0.209, "highest_NQR_line_MHz": 0.157}, "H3": {"Vzz_1e21_V_per_m2": 2.88, "asymmetry": 0.02, "isotope": "2H", "quadrupole_coupling_size_MHz": 0.199, "highest_NQR_line_MHz": 0.15}}}, "ground_state": {"method": "r²SCAN+rVV10", "program": "dft", "energy_above_hull_meV_per_atom": 183, "magnetic_order": "none"}, "notes_on_the_results": {"notes": ["By Löwdin's projections, N's p orbital along the axis of Vzz holds 1.52 electrons, and the two across it 1.18 each on average. These counts move charge from anions to cations, so they compare only between sites with like neighbours, and to about 0.03 electron. In our tests such counts followed large changes of a gradient, but not always those of about 10%.", "Where the asymmetry is near 1, Vzz's sign and axis say little."]}, "run_times": {"this_property": ["r²SCAN+rVV10 single point with electric field gradients (64 atoms, 60 k-points): 27 s on 16 vCPUs (AMD EPYC).", "r²SCAN+rVV10 single point (64 atoms, 60 k-points): 43 s on 16 vCPUs (AMD EPYC).", "Together these used 19 vCPU-minutes."]}}